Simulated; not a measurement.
{"film": "densified amorphous SiO₂", "guest": "W", "method": "Plane-wave PAW DFT in our DFT code, at Γ, in fixed periodic cells with one added atom of the guest. Many starts were proposed by a learned potential, and r²SCAN found every structure here, with a cutoff of 330 eV, coarse grids and a held total spin. Energies are single points at those structures, with a free spin and the program's search for lower electronic states, in r²SCAN, r²SCAN+rVV10 and PBEsol at 570 eV, and in HSE06 and DD-PBE0 at 510 eV. (The cutoffs are smooth, and the program's warnings quote their upper ends, 10% higher.) Another method may prefer another site, spin or path than r²SCAN's. DD-PBE0 is PBE0 with 1/ε∞ of exact exchange, here 0.43. A full shell with a wide gap was tested for a magnetic state only in r²SCAN. There is no spin–orbit coupling, and no thermal or zero-point term. A cell's highest filled and lowest empty Kohn–Sham levels are given where they lie at the guest, shifted for its images, which can put them outside the gap.", "cells": "The film is modelled by 5 periodic cells, with no surface, which were chosen from 12 for a low energy and a wide gap. Each was built from chosen groups, with no dangling bond, by Wooten, Winer and Weaire's bond switching on our own rough springs, at a chosen 2.7 g/cm³, so its chemistry is assumed, and a deposited film has more defects. The learned potential PET-MAD-S 1.6 then relaxed each, with or without a brief anneal, and kept whichever of 40 or more local disturbances lowered it, and r²SCAN+rVV10 relaxed it to zero stress. This record uses 2 of them.", "check_against_measurements": "We found no measured energy of solution or charge level to check these against. Ten ions' bonds in silica, two silicate glasses and As₂Se₃ were a mean of 3.7% from those in X-ray absorption, and mostly too long, which missed our mark of 3%. The measured ions have compensating charges nearby, which these lack, and six are in a glass of another composition.", "known_errors": "Cells scatter by a median 0.14 eV, and in 10 trials another seed's first search moved the stablest energy by a mean of 0.15 eV (each about 6% of a typical one), and at worst by 0.65 eV. In cells four times as large, 9 energies at charge +1 moved by a mean of 0.02 eV (about 1%), 16 at +2 by 0.10 eV (2%), and 10 at higher charges by 0.25 eV (5%), and at worst by 0.53 eV. About a tenth of charged sites have a potential that is centred away from the guest, and can be further off. VASP's r²SCAN, at the same structures, differed from 21 energies of solution by a mean of 0.04 eV (1.5%). A search twice as hard found a site over 0.1 eV lower for 16 of 81 charges, and ended that much higher for 3. Real films have rarer and deeper sites, and other defects, than a few small cells do, and their density may differ.", "film_alone": {"atoms_in_a_cell": {"Si": 40, "O": 80}, "density_g_per_cm3": 2.57, "r²SCAN_permittivity_at_Γ_as_a_median_of_three_cells": {"static": 4.32, "optical": 2.33}, "gap_at_Γ_eV": {"r²SCAN": 6.37, "r²SCAN+rVV10": 6.26, "PBEsol": 5.62, "HSE06": 7.54, "DD-PBE0": 10.23}}, "definitions": "An energy of solution is that of moving one atom from its own crystal (bcc W, relaxed in each semilocal method on a dense mesh), or from the vacuum, to the lowest site found in a cell. Any electrons go to or from the middle of that method's gap. A real contact sets another Fermi level, and each eV higher adds the charge × 1 eV, so a negative energy needn't mean that the metal dissolves. A charge is the whole cell's, and needn't be the guest's oxidation state. Its images are corrected by Kumagai and Oba's scheme. Charges from 0 to +3 were tried. A learned potential relaxed over 100 starts in a cell, in its voids and its bonds, and at each charge r²SCAN relaxed the lowest few and some others. The guest replaces no atom, so a slow reaction with the film could end lower. A charge has values only if r²SCAN leaves no loose electron, hole or spin in the film in at least half of the cells, though the film's own bonds may take up or give a pair of electrons. A level under 0 or over the gap lies in a band. Two of the film's atoms count as bonded up to 0.33 Å over their covalent radii's sum, unless both are Si, Ge, B or P and they share two or more N, O or C neighbours. A bond is listed as broken or made only if their distance also changes by over 0.5 Å, and a metal's contacts with metals, Si or Ge aren't listed.", "stablest_charge_at_mid-gap": {"r²SCAN": "+1", "r²SCAN+rVV10": "+1", "PBEsol": "0", "HSE06": "+1", "DD-PBE0": "+1"}, "its_mean_energy_of_solution_eV": {"from_its_crystal": {"r²SCAN": 5.51, "r²SCAN+rVV10": 5.44, "PBEsol": 5.55}, "from_the_free_atom": {"r²SCAN": -2.42, "r²SCAN+rVV10": -2.92, "PBEsol": -3.59, "HSE06": -2.24, "DD-PBE0": -2.13}}, "references'_moments_μB": {"the_free_atom": 6.0}, "mean_charge_levels_over_the_valence_edge_eV": {"r²SCAN": {"+3/+2": 1.82, "+2/+1": 2.09, "+1/0": 3.26}, "r²SCAN+rVV10": {"+3/+2": 1.84, "+2/+1": 2.11, "+1/0": 3.25}, "PBEsol": {"+3/+1": 1.57, "+1/0": 2.58}, "HSE06": {"+3/+2": 2.62, "+2/+1": 3.09, "+1/0": 4.12}, "DD-PBE0": {"+3/+2": 4.11, "+2/+1": 5.03, "+1/0": 5.86}}, "methods_agree_on": {"the_stablest_charge": false, "the_sign_from_its_crystal": true, "the_sign_from_the_free_atom": true}, "by_charge": {"0": {"mean_from_its_crystal_eV": {"r²SCAN": 5.59, "r²SCAN+rVV10": 5.56, "PBEsol": 5.55}, "mean_from_the_free_atom_eV": {"r²SCAN": -2.34, "r²SCAN+rVV10": -2.79, "PBEsol": -3.59, "HSE06": -1.9, "DD-PBE0": -1.38}, "r²SCAN_lowest_sites": {"cell 1": {"from_its_crystal_eV": 5.63, "film's_bonds_changed": {"broken": {"Si–O": 2}}, "neighbours_Å": "O 1.67, O 2.24, O 2.30, Si 2.42, Si 2.44", "guest's_Bader_charge_e": 1.15, "cell's_moment_μB": 0, "highest_filled_level": {"over_the_film's_valence_edge_eV": 3.38, "share_on_the_guest": 0.65}, "lowest_empty_level": {"over_the_film's_valence_edge_eV": 5.31, "share_on_the_guest": 0.54}, "atoms_within_3.6_Å_of_the_guest_xyz": "O -0.85 -1.39 -0.39; O -1.92 0.70 0.91; O 1.00 1.76 1.08; Si 0.91 -0.04 -2.24; Si 2.19 -0.99 0.42; O -0.99 2.91 -0.02; O 2.73 -0.09 1.77; Si 0.56 3.20 0.34; Si -2.38 2.21 0.38; O 1.35 -1.62 -2.55; Si -2.52 -0.27 2.14; O 2.09 1.10 -2.41; O -1.26 -0.51 3.10; Si 2.38 1.44 2.03; O 2.16 -2.55 0.91"}, "cell 2": {"from_its_crystal_eV": 5.54, "film's_bonds_changed": {"broken": {"Si–O": 2}}, "neighbours_Å": "O 1.83, O 1.83, Si 2.47, Si 2.47", "guest's_Bader_charge_e": 1.21, "cell's_moment_μB": 0, "highest_filled_level": {"over_the_film's_valence_edge_eV": 2.92, "share_on_the_guest": 0.76}, "lowest_empty_level": {"over_the_film's_valence_edge_eV": 4.86, "share_on_the_guest": 0.59}, "atoms_within_3.6_Å_of_the_guest_xyz": "O -0.73 -1.68 -0.04; O 0.81 1.64 0.05; Si -1.03 0.79 2.10; Si -1.63 0.14 -1.86; Si -2.16 -2.41 0.32; O -2.13 1.67 -2.05; O -0.95 -0.54 -3.21; O -0.40 -0.07 3.39; Si 1.58 3.05 0.26; O 2.09 -1.61 2.23; O -2.67 0.70 2.15; O -2.94 -0.87 -1.88"}}}, "+1": {"mean_from_its_crystal_eV": {"r²SCAN": 5.51, "r²SCAN+rVV10": 5.44, "PBEsol": 5.78}, "mean_from_the_free_atom_eV": {"r²SCAN": -2.42, "r²SCAN+rVV10": -2.92, "PBEsol": -3.37, "HSE06": -2.24, "DD-PBE0": -2.13}, "r²SCAN_lowest_sites": {"cell 1": {"from_its_crystal_eV": 5.35, "charge_correction_in_that_eV": 0.38, "film's_bonds_changed": {"broken": {"Si–O": 1}}, "neighbours_Å": "O 1.87, O 2.17, O 2.32, Si 2.46, O 2.49", "guest's_Bader_charge_e": 1.48, "cell's_moment_μB": 3.0, "guest's_Hirshfeld_moment_μB": 2.4, "highest_filled_level": {"over_the_film's_valence_edge_eV": 1.84, "share_on_the_guest": 0.66}, "lowest_empty_level": {"over_the_film's_valence_edge_eV": 4.02, "share_on_the_guest": 0.69}, "atoms_within_3.6_Å_of_the_guest_xyz": "O -0.26 0.05 -1.85; O 0.95 1.71 0.92; O -2.26 0.48 0.28; Si 2.26 -0.96 0.24; O -1.03 -0.56 2.20; O -1.02 2.69 -0.42; Si -2.58 -0.33 1.68; Si 0.49 3.07 0.00; Si 0.92 -0.12 -2.98; O 2.81 -0.06 1.57; Si -2.48 2.09 -0.09; Si 2.43 1.48 1.77; O 2.23 -2.53 0.65; O -1.20 -3.30 0.37; O 2.03 1.02 -2.76; O 1.46 -1.64 -2.85"}, "cell 2": {"from_its_crystal_eV": 5.67, "charge_correction_in_that_eV": 0.43, "film's_bonds_changed": {"broken": {"Si–O": 2}}, "neighbours_Å": "O 1.66, O 2.31, O 2.32, Si 2.52, Si 2.58", "guest's_Bader_charge_e": 1.39, "cell's_moment_μB": 1.0, "guest's_Hirshfeld_moment_μB": 0.88, "highest_filled_level": {"over_the_film's_valence_edge_eV": 0.56, "share_on_the_guest": 0.71}, "lowest_empty_level": {"over_the_film's_valence_edge_eV": 2.82, "share_on_the_guest": 0.7}, "atoms_within_3.6_Å_of_the_guest_xyz": "O -0.12 -1.02 -1.30; O -0.86 2.04 -0.66; O -1.56 0.89 1.46; Si 0.22 -1.74 1.81; Si 2.51 -0.52 0.25; Si -2.20 1.99 0.33; O 0.80 -0.88 3.09; O -1.29 -2.16 2.24; O 3.26 0.69 -0.52; O 2.96 -1.90 -0.49; O 3.02 -0.42 1.82; O 1.24 -2.98 1.56"}}}, "+2": {"mean_from_its_crystal_eV": {"r²SCAN": 6.6, "r²SCAN+rVV10": 6.46, "PBEsol": 7.17}, "mean_from_the_free_atom_eV": {"r²SCAN": -1.32, "r²SCAN+rVV10": -1.89, "PBEsol": -1.98, "HSE06": -1.56, "DD-PBE0": -2.04}, "r²SCAN_lowest_sites": {"cell 1": {"from_its_crystal_eV": 6.75, "charge_correction_in_that_eV": 1.51, "film's_bonds_changed": "none", "neighbours_Å": "O 2.18, O 2.21, O 2.22, O 2.28, O 2.66", "guest's_Bader_charge_e": 1.49, "cell's_moment_μB": 4.0, "guest's_Hirshfeld_moment_μB": 3.36, "highest_filled_level": {"over_the_film's_valence_edge_eV": 0.69, "share_on_the_guest": 0.73}, "lowest_empty_level": {"over_the_film's_valence_edge_eV": 3.32, "share_on_the_guest": 0.68}, "atoms_within_3.6_Å_of_the_guest_xyz": "O 2.02 0.82 -0.02; O -0.93 1.50 1.32; O 0.95 -1.81 -0.86; O -1.88 -1.29 0.07; O 0.01 -2.19 1.51; Si -1.58 -1.85 1.62; O -0.51 -0.42 -3.03; Si 2.36 1.15 -1.69; Si 0.81 -3.03 0.35; O 1.13 1.46 -2.67; O -1.93 -0.61 2.57; Si -1.36 0.87 2.85; Si 2.10 -1.79 -2.11; Si -1.19 3.14 0.88; Si 3.35 0.31 0.97; O 2.83 -0.34 -2.11"}, "cell 2": {"from_its_crystal_eV": 6.45, "charge_correction_in_that_eV": 1.36, "film's_bonds_changed": {"broken": {"Si–O": 2}, "made": {"Si–O": 2}}, "neighbours_Å": "O 2.03, O 2.20, O 2.22, O 2.33, O 2.69, O 2.87", "guest's_Bader_charge_e": 1.48, "cell's_moment_μB": 4.0, "guest's_Hirshfeld_moment_μB": 3.28, "highest_filled_level": {"over_the_film's_valence_edge_eV": 1.94, "share_on_the_guest": 0.7}, "atoms_within_3.6_Å_of_the_guest_xyz": "O 1.57 -0.77 -1.04; O 0.71 -1.55 1.39; O -0.58 1.19 -1.79; O -1.79 0.69 1.32; O 1.81 0.64 1.89; O -1.93 -1.11 -1.80; O 1.99 1.70 -1.45; O -0.24 -2.91 -0.73; Si 2.68 0.21 -1.61; Si -1.80 0.32 -2.55; Si 1.92 -0.91 2.33; Si 0.31 -3.06 0.78; Si 0.71 2.12 -2.33; Si -1.79 2.29 1.84; Si -2.83 -0.50 1.93; Si -1.16 -2.57 -2.03; O -1.32 3.19 0.61"}}}, "+3": {"mean_from_its_crystal_eV": {"r²SCAN": 7.97, "r²SCAN+rVV10": 7.76, "PBEsol": 8.25}, "mean_from_the_free_atom_eV": {"r²SCAN": 0.04, "r²SCAN+rVV10": -0.6, "PBEsol": -0.9, "HSE06": -0.41, "DD-PBE0": -1.04}, "r²SCAN_lowest_sites": {"cell 1": {"from_its_crystal_eV": 8.5, "charge_correction_in_that_eV": 3.32, "film's_bonds_changed": "none", "neighbours_Å": "O 2.10, O 2.17, O 2.20, O 2.21, O 2.28, O 2.42, O 2.79", "guest's_Bader_charge_e": 2.05, "cell's_moment_μB": 3.0, "guest's_Hirshfeld_moment_μB": 2.48, "highest_filled_level": {"over_the_film's_valence_edge_eV": -0.78, "share_on_the_guest": 0.68}, "lowest_empty_level": {"over_the_film's_valence_edge_eV": 1.62, "share_on_the_guest": 0.72}, "atoms_within_3.6_Å_of_the_guest_xyz": "O -0.99 -0.28 -1.83; O 1.45 0.94 1.32; O -0.34 -2.17 0.03; O -1.93 0.44 0.98; O 2.16 -0.56 -0.46; O -0.73 2.31 0.04; O 0.97 1.37 -2.23; Si 2.71 -0.19 1.10; Si -1.66 2.07 1.40; Si -0.10 0.52 -3.09; O -0.58 1.98 2.60; Si -1.10 -2.82 1.46; Si -2.68 -0.68 -2.01; O 1.34 -2.48 -1.96; Si 0.02 -3.16 -1.37; Si 1.05 2.10 2.54; O 2.46 -1.42 2.06; Si -3.08 -0.57 1.73"}, "cell 2": {"from_its_crystal_eV": 7.43, "charge_correction_in_that_eV": 3.11, "film's_bonds_changed": {"broken": {"Si–O": 2}, "made": {"Si–O": 2}}, "neighbours_Å": "O 1.99, O 2.15, O 2.23, O 2.25, O 2.33, O 2.36", "guest's_Bader_charge_e": 2.02, "cell's_moment_μB": 3.0, "guest's_Hirshfeld_moment_μB": 2.48, "highest_filled_level": {"over_the_film's_valence_edge_eV": 0.18, "share_on_the_guest": 0.65}, "lowest_empty_level": {"over_the_film's_valence_edge_eV": 2.19, "share_on_the_guest": 0.72}, "atoms_within_3.6_Å_of_the_guest_xyz": "O 1.51 -0.71 -1.08; O 0.61 -1.57 1.34; O -1.46 -0.87 -1.44; O -0.54 1.38 -1.69; O -1.80 0.68 1.31; O 1.55 0.62 1.67; O 2.02 1.75 -1.43; Si -1.72 0.47 -2.45; Si 1.79 -0.90 2.30; O -0.18 -3.00 -0.70; Si 2.66 0.25 -1.66; Si 0.28 -3.15 0.84; Si 0.77 2.27 -2.29; Si -1.10 -2.50 -1.92; Si -2.85 -0.52 1.93; Si -1.88 2.30 1.84; O -1.36 3.20 0.63"}}}}, "doubts": ["The cells are too small for a higher charge, which may be stabler.", "Some of these results are doubtful; see the notes after them."], "notes_on_the_results": {"doubts": ["No lower charge than the stablest was tried.", "At charge +1, the cells' sites rank quite differently in DD-PBE0 than in r²SCAN, so the mean there is probably too high, and its levels unsure."]}, "run_times": ["the guest's starting places, by geometry alone, 2 runs: 11 to 13 s each on 4 vCPUs (AMD EPYC).", "relaxations with a learned potential, and not DFT, 16 runs (121 atoms): 3 to 22 s each on one shared H100.", "relaxations at each charge, in r²SCAN at the searches' cutoff, in our DFT code, 2 runs (121 atoms): 201 to 211 s each on one H100.", "single points in r²SCAN, then r²SCAN+rVV10, then PBEsol, with the search for lower states, in our DFT code, 10 runs (120 to 121 atoms): 51 to 375 s each on 8 vCPUs (AMD EPYC, AMD EPYC 9755, AMD EPYC 9845).", "single points in HSE06, then DD-PBE0, with the search for lower states, in our DFT code, 2 runs (120 atoms): 13 to 21 s each on one H200.", "single points in HSE06, then DD-PBE0, with the search for lower states, in our DFT code, 8 runs (121 atoms): 32 to 48 s each on one H100.", "relaxations of the film with the guest taken out, in r²SCAN at the searches' cutoff, in our DFT code, 2 runs (120 atoms): 307 to 318 s each on 4 vCPUs (AMD EPYC 9755).", "relaxations at each charge, in r²SCAN at the searches' cutoff, in our DFT code (121 atoms): 1,448 s on 4 vCPUs (AMD EPYC 9755).", "single points in r²SCAN, with the search for lower states, in our DFT code (120 atoms): 108 s on 8 vCPUs (AMD EPYC 9755).", "the free atom in r²SCAN, in our DFT code (1 atoms): 44 s on 8 vCPUs (AMD EPYC).", "the free atom in r²SCAN+rVV10, in our DFT code (1 atoms): 45 s on 8 vCPUs (AMD EPYC).", "the free atom in PBEsol, in our DFT code (1 atoms): 18 s on 8 vCPUs (AMD EPYC).", "the free atom in HSE06, in our DFT code (1 atoms): 46 s on 8 vCPUs (AMD EPYC).", "the free atom in DD-PBE0, in our DFT code (1 atoms): 90 s on 8 vCPUs (AMD EPYC 9755).", "the guest's own crystal, relaxed in r²SCAN, in our DFT code (1 atoms): 10 s on 8 vCPUs (AMD EPYC).", "the guest's own crystal, relaxed in r²SCAN+rVV10, in our DFT code (1 atoms): 9 s on 8 vCPUs (AMD EPYC).", "the guest's own crystal, relaxed in PBEsol, in our DFT code (1 atoms): 8 s on 8 vCPUs (AMD EPYC)."]}